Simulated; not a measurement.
{"formula": "Au2(SeO3)2(SeO4)", "space_group": "Cmc2_1", "property": "refractive index and optical absorption", "method": {"name": "r²SCAN+rVV10 by independent particles, moved to HSE06's gap, without excitons, local fields, phonons or spin–orbit coupling", "program": "dft", "known_error": "In our tests on 54 crystals with direct gaps over 1.2 eV, it missed the refractive index measured below the gap by 3% on average, while Abbe numbers were about a quarter too high, and absorption near the edge was often only half the measured."}, "notes": ["Local fields would lower the index and the absorption most for light polarised perpendicular to its layers. In our tests on four layered semiconductors, that index less the one within the layers was 0.2 to 0.6 too high, so a large birefringence may be half the real one, and a small one many times too small or of the wrong sign. If p, d or f levels of Au form a band edge, spin–orbit coupling mixes them, which can brighten a weak or forbidden transition, though not one that parity forbids, and can shrink the spread between polarisations.", "The onsets share the error of HSE06's gap. In our tests on 150 semiconductors to which it gave 1 to 4 eV, HSE06 missed the measured gap by 0.3 eV on average, and was up to about 1 eV too narrow in ionic ones.", "The remaining notes are on the crystal's structure and ground state.", "In our tests on compounds of Rh, Ir, Pd, Pt or Au with oxygen or a halogen, the gap in r²SCAN+rVV10 was typically 30 to 50% narrower than HSE06's, which may itself be too wide."], "caution": "Some of these results are doubtful; see the notes after them.", "structure": {"cell": {"a": 16.738, "b": 6.293, "c": 8.269}, "sites": [["Au", "8b", 0.1597, 0.0324, 0], ["Se", "4a", 0, 0.1351, 0.6558], ["Se", "8b", 0.1605, 0.4587, 0.3785], ["O", "4a", 0, 0.2349, 0.476], ["O", "4a", 0, 0.2897, 0.8111], ["O", "8b", 0.0793, 0.0362, 0.1783], ["O", "8b", 0.1533, 0.3461, 0.0219], ["O", "8b", 0.1698, 0.2776, 0.535], ["O", "8b", 0.2402, 0.0287, 0.8212]], "relaxed_in": "r²SCAN+rVV10", "starting_structure": "a measured one from the Crystallography Open Database"}, "values": {"refractive_index_at_long_wavelengths": 2.07, "electronic_permittivity": 4.27, "refractive_index_at_589_nm": 2.14, "refractive_index_at_589_nm_by_polarisation": {"along a": 2.09, "along b": 2.3, "along c": 2.04}, "birefringence_at_long_wavelengths": 0.219, "birefringence_at_589_nm": 0.267, "abbe_number": 17, "onset_of_direct_absorption_at_1_per_μm_eV": 3.23, "onset_above_band_gap_eV": 0.56, "onset_of_direct_absorption_at_10_per_μm_eV": 3.97, "direct_absorption_at_589_nm_per_μm": 0, "efficiency_of_an_ideal_solar_cell_0.5_μm_thick_by_direct_absorption_percent": 3.1}, "ground_state": {"method": "r²SCAN+rVV10", "program": "dft", "energy_above_hull_meV_per_atom": 8, "magnetic_order": "none"}, "notes_on_the_results": {"notes": ["Every transition is moved up by 1.29 eV, which makes the least direct gap 2.81 eV, as in HSE06. The band gap in HSE06 is 2.67 eV, and without phonons nothing is absorbed between the two.", "The transition across r²SCAN+rVV10's least direct gap, at Γ, is forbidden or nearly so: its Kane energy 2|p|²/m is under 0.01 eV. The first transition at that point whose mean Kane energy is 1 eV or more lies 1.72 eV higher.", "Direct absorption that is under 1 per μm, but can still matter in a thick piece, begins at the least direct gap of 2.81 eV.", "Some polarisation reaches 1 per μm at 3.00 eV, and at 3.42 eV all of them do, a spread of 0.42 eV. By axis, it is first reached at 3.33 eV along a, 3.00 eV along b and 3.42 eV along c.", "Up to 10 eV, the mean ε₂, smoothed, has peaks of 4.7 at 5.0 eV and 4.4 at 7.5 eV.", "Sunlight (AM1.5G) offers 4.3 mA/cm² above the band gap of 2.67 eV, of which a film 500 nm thick on a mirror, with no reflection at its front, absorbs 1.4 by direct transitions. With only the radiative loss of a perfect absorber with that gap, a film's efficiency would be 3.1%.", "Spin–orbit coupling, which is left out, widens the least direct gap by 0.09 eV, and may move the onsets by as much."]}, "run_times": {"this_property": ["HSE06 single point (30 atoms, 48 k-points): 59 s on 32 vCPUs (AMD EPYC).", "r²SCAN+rVV10 single point with independent-particle optics, 2 runs (30 atoms, 48 k-points): 35 s (1 k-point for the optics, 43 empty bands) and 4.0 min (92 empty bands) on 16 vCPUs (AMD EPYC).", "Together these used 1.8 vCPU-hours."]}}